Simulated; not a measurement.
{"material": "Bi(0001) on WSi₂(110) (molybdenum disilicide structure)", "family": "metal films on silicides and a germanide", "design": {"metal": "Bi(0001)", "substrate": "WSi2(110)"}, "interface": "Bi(0001) on WSi₂(110) (molybdenum disilicide structure)", "metal_structure": "α-arsenic", "model": "A clean film on a clean face, at 0 K. It is strained to a common cell with at least six of its atoms to a layer, and never to a smaller one or a multiple of that, even where the two lattices match, so it usually meets the face at many different sites. The work of adhesion is the work to part them, or twice the metal's surface energy if that is less. The contact angle follows from it by the Young–Dupré equation.", "method": "r²SCAN+rVV10 with PAW at 450 eV, in the DFT code. The learned potential PET-MAD searched for the face's reconstruction and the film's placing, and DFT relaxed the lowest that it found, with the ceramic's lower half held and the film's outer layers rigid. There is no dipole correction. Each material's crystal and surface energy, and an insulator's band edges, were calculated once beforehand, and aren't among this design's timed runs.", "check_against_measurements": {"summary": "No measurement of wetting was found for these crystals, so the values are unchecked. On insulating oxides and halides, the same method's changes were 0.73 J/m² off, against 0.84 for predicting none.", "properties": {}}, "warnings": ["There is no spin–orbit coupling, which weakens the bonds of metallic bismuth, and lowers the conduction edge of a compound of lead or bismuth."], "caution": "Some of these results are doubtful; see the notes after them.", "work_of_adhesion_J_per_m2": 0.62, "work_to_part_J_per_m2": 1.12, "work_to_part_before_sides_relax_J_per_m2": 1.66, "work_to_part_by_PET_MAD_J_per_m2": 0.8, "given_back_as_sides_relax_J_per_m2": {"film": 0.45, "ceramic": 0.08}, "contact_angle_degrees": 0, "metal_surface_energy_J_per_m2": 0.31, "ceramic_surface_energy_mean_of_both_faces_J_per_m2": 2.69, "first_layer_above_highest_ceramic_atom_angstrom": 2.47, "first_layer_to_nearest_ceramic_atom": {"Bi–W": {"least_angstrom": 2.82, "mean_angstrom": 2.96, "film_atoms": 7, "film_atoms_near_the_least": 6, "near_means_within_angstrom": 0.35}, "Bi–Si": {"least_angstrom": 2.76, "mean_angstrom": 3.15, "film_atoms": 7, "film_atoms_near_the_least": 3, "near_means_within_angstrom": 0.35}}, "in_the_top_angstrom_of_a_cell_of_the_bare_face": "2 Si and 1 W", "area_angstrom2": 123.7, "film_principal_strains": [0.0028, -0.0044], "angle_as_laid_between_film_shortest_in_plane_bond_and_face_shortest_repeat_degrees": 21.6, "k_mesh": [3, 3, 1], "crystals": ["WSi₂ is indexed in I4/mmm, with a = 3.205 Å, c = 7.796 Å, as DFT relaxed it. It started from the Crystallography Open Database's entry 1532195, which PET-MAD relaxed first.", "Bi is indexed in R-3m, with a = 4.521 Å, c = 12.034 Å, as DFT relaxed it. It started from the Crystallography Open Database's entry 9009658, which PET-MAD relaxed first."], "structure_relaxed_by_PET_MAD": {"cell_angstrom": [[8.969, 7.838, 0.0], [-11.297, 3.919, 0.0], [0.0, 0.0, 30.391]], "elements": ["W", "W", "W", "W", "W", "W", "W", "Si", "Si", "Si", "Si", "Si", "Si", "Si", "Si", "Si", "Si", "Si", "Si", "Si", "Si", "W", "W", "W", "W", "W", "W", "W", "Si", "Si", "Si", "Si", "Si", "Si", "Si", "Si", "Si", "Si", "Si", "Si", "Si", "Si", "W", "W", "W", "W", "W", "W", "W", "Si", "Si", "Si", "Si", "Si", "Si", "Si", "Si", "Si", "Si", "Si", "Si", "Si", "Si", "W", "W", "W", "W", "W", "W", "W", "Si", "Si", "Si", "Si", "Si", "Si", "Si", "Si", "Si", "Si", "Si", "Si", "Si", "Si", "Bi", "Bi", "Bi", "Bi", "Bi", "Bi", "Bi", "Bi", "Bi", "Bi", "Bi", "Bi", "Bi", "Bi", "Bi", "Bi", "Bi", "Bi", "Bi", "Bi", "Bi", "Bi", "Bi", "Bi", "Bi", "Bi", "Bi", "Bi", "Bi", "Bi", "Bi", "Bi", "Bi", "Bi", "Bi", "Bi", "Bi", "Bi", "Bi", "Bi", "Bi", "Bi"], "positions_angstrom": [[-3.418, 5.877, 5.678], [-1.188, 9.796, 5.678], [1.091, 5.877, 5.678], [3.321, 9.796, 5.678], [-7.927, 5.877, 5.678], [5.6, 5.877, 5.678], [-1.139, 1.958, 5.678], [-1.136, 7.204, 5.501], [-7.875, 3.285, 5.501], [3.372, 7.204, 5.501], [-3.366, 3.285, 5.501], [-5.645, 7.204, 5.501], [7.881, 7.204, 5.501], [1.142, 3.285, 5.501], [-5.7, 4.55, 5.5], [-3.47, 8.469, 5.5], [-1.191, 4.55, 5.5], [1.039, 8.469, 5.5], [-10.209, 4.55, 5.5], [3.318, 4.55, 5.5], [5.548, 8.469, 5.5], [-6.788, 3.919, 7.82], [-4.558, 7.838, 7.82], [-2.279, 3.919, 7.82], [-0.049, 7.838, 7.82], [0.0, 0.0, 7.82], [2.23, 3.919, 7.82], [4.46, 7.838, 7.82], [-4.531, 5.231, 7.82], [-2.301, 9.15, 7.82], [-0.023, 5.231, 7.82], [2.208, 9.15, 7.82], [-9.04, 5.231, 7.82], [4.486, 5.231, 7.82], [-2.253, 1.312, 7.82], [-2.305, 6.526, 7.82], [-0.075, 10.444, 7.82], [2.204, 6.526, 7.82], [-4.535, 2.607, 7.82], [-6.814, 6.526, 7.82], [6.713, 6.526, 7.82], [-0.026, 2.607, 7.82], [-3.418, 5.877, 10.048], [-1.19, 9.792, 10.042], [1.091, 5.873, 10.05], [-5.651, 1.962, 10.051], [-7.926, 5.88, 10.051], [5.601, 5.885, 10.048], [-1.14, 1.96, 10.058], [-1.169, 7.178, 10.087], [-7.911, 3.266, 10.092], [3.337, 7.187, 10.087], [-3.394, 3.269, 10.099], [-5.673, 7.192, 10.092], [7.857, 7.19, 10.088], [1.122, 3.272, 10.063], [-5.677, 4.564, 10.074], [-3.441, 8.484, 10.095], [-1.166, 4.566, 10.098], [1.071, 8.484, 10.084], [-10.179, 4.564, 10.098], [3.36, 4.573, 10.09], [5.573, 8.492, 10.08], [-6.81, 3.916, 12.268], [-4.547, 7.845, 12.275], [-2.277, 3.907, 12.281], [-0.041, 7.8, 12.282], [-2.336, 11.762, 12.275], [2.261, 3.924, 12.28], [4.435, 7.862, 12.285], [-4.556, 5.228, 12.312], [-2.263, 9.14, 12.349], [0.002, 5.206, 12.37], [2.185, 9.164, 12.362], [-9.037, 5.245, 12.369], [4.524, 5.26, 12.376], [-2.278, 1.304, 12.357], [-2.316, 6.51, 12.375], [-0.114, 10.414, 12.367], [2.209, 6.513, 12.359], [-4.57, 2.623, 12.377], [-6.8, 6.511, 12.371], [6.688, 6.557, 12.336], [0.027, 2.628, 12.297], [0.583, 15.745, 15.078], [-2.432, 18.994, 15.079], [-3.158, 13.883, 14.968], [-5.994, 21.352, 15.084], [-6.619, 16.874, 15.101], [1.846, 20.007, 15.101], [-10.626, 15.261, 15.18], [0.007, 18.226, 16.766], [-3.46, 21.143, 16.923], [-3.892, 16.662, 16.459], [4.291, 19.775, 16.869], [-7.929, 19.339, 16.458], [-8.044, 14.652, 16.724], [-0.565, 13.604, 16.861], [2.69, 17.795, 19.267], [-0.87, 20.594, 19.267], [-1.487, 16.116, 19.267], [-2.103, 11.637, 19.267], [-5.047, 18.915, 19.267], [-5.663, 14.436, 19.267], [-9.223, 17.236, 19.267], [1.092, 15.743, 20.88], [-2.468, 18.542, 20.88], [-3.084, 14.063, 20.88], [-6.028, 21.341, 20.88], [-6.644, 16.862, 20.88], [1.708, 20.221, 20.88], [-10.821, 15.183, 20.88], [0.111, 18.169, 23.278], [-3.449, 20.968, 23.278], [-4.065, 16.489, 23.278], [4.287, 19.848, 23.278], [-7.626, 19.288, 23.278], [-8.242, 14.81, 23.278], [-0.505, 13.69, 23.278], [2.69, 17.795, 24.891], [-0.87, 20.594, 24.891], [-1.487, 16.116, 24.891], [-2.103, 11.637, 24.891], [-5.047, 18.915, 24.891], [-5.663, 14.436, 24.891], [-9.223, 17.236, 24.891]]}, "structure_relaxed_by_DFT": {"cell_angstrom": [[8.969, 7.838, 0.0], [-11.297, 3.919, 0.0], [0.0, 0.0, 30.391]], "elements": ["W", "W", "W", "W", "W", "W", "W", "Si", "Si", "Si", "Si", "Si", "Si", "Si", "Si", "Si", "Si", "Si", "Si", "Si", "Si", "W", "W", "W", "W", "W", "W", "W", "Si", "Si", "Si", "Si", "Si", "Si", "Si", "Si", "Si", "Si", "Si", "Si", "Si", "Si", "W", "W", "W", "W", "W", "W", "W", "Si", "Si", "Si", "Si", "Si", "Si", "Si", "Si", "Si", "Si", "Si", "Si", "Si", "Si", "W", "W", "W", "W", "W", "W", "W", "Si", "Si", "Si", "Si", "Si", "Si", "Si", "Si", "Si", "Si", "Si", "Si", "Si", "Si", "Bi", "Bi", "Bi", "Bi", "Bi", "Bi", "Bi", "Bi", "Bi", "Bi", "Bi", "Bi", "Bi", "Bi", "Bi", "Bi", "Bi", "Bi", "Bi", "Bi", "Bi", "Bi", "Bi", "Bi", "Bi", "Bi", "Bi", "Bi", "Bi", "Bi", "Bi", "Bi", "Bi", "Bi", "Bi", "Bi", "Bi", "Bi", "Bi", "Bi", "Bi", "Bi"], "positions_angstrom": [[-3.418, 5.877, 5.678], [-1.188, 9.796, 5.678], [1.091, 5.877, 5.678], [3.321, 9.796, 5.678], [-7.927, 5.877, 5.678], [5.6, 5.877, 5.678], [-1.139, 1.958, 5.678], [-1.136, 7.204, 5.501], [-7.875, 3.285, 5.501], [3.372, 7.204, 5.501], [-3.366, 3.285, 5.501], [-5.645, 7.204, 5.501], [7.881, 7.204, 5.501], [1.142, 3.285, 5.501], [-5.7, 4.55, 5.5], [-3.47, 8.469, 5.5], [-1.191, 4.55, 5.5], [1.039, 8.469, 5.5], [-10.209, 4.55, 5.5], [3.318, 4.55, 5.5], [5.548, 8.469, 5.5], [-6.788, 3.919, 7.82], [-4.558, 7.838, 7.82], [-2.279, 3.919, 7.82], [-0.049, 7.838, 7.82], [0.0, 0.0, 7.82], [2.23, 3.919, 7.82], [4.46, 7.838, 7.82], [-4.531, 5.231, 7.82], [-2.301, 9.15, 7.82], [-0.023, 5.231, 7.82], [2.208, 9.15, 7.82], [-9.04, 5.231, 7.82], [4.486, 5.231, 7.82], [-2.253, 1.312, 7.82], [-2.305, 6.526, 7.82], [-0.075, 10.444, 7.82], [2.204, 6.526, 7.82], [-4.535, 2.607, 7.82], [-6.814, 6.526, 7.82], [6.713, 6.526, 7.82], [-0.026, 2.607, 7.82], [-3.418, 5.888, 10.069], [-1.188, 9.802, 10.08], [1.093, 5.873, 10.054], [-5.66, 1.965, 10.062], [-7.928, 5.874, 10.069], [5.597, 5.884, 10.08], [-1.137, 1.949, 10.071], [-1.168, 7.177, 10.102], [-7.917, 3.264, 10.114], [3.324, 7.189, 10.094], [-3.412, 3.264, 10.079], [-5.673, 7.196, 10.126], [7.852, 7.19, 10.138], [1.111, 3.259, 10.071], [-5.667, 4.576, 10.111], [-3.442, 8.498, 10.106], [-1.148, 4.573, 10.074], [1.072, 8.494, 10.103], [-10.177, 4.563, 10.134], [3.363, 4.576, 10.092], [5.572, 8.496, 10.086], [-6.752, 3.947, 12.296], [-4.574, 7.86, 12.367], [-2.268, 3.908, 12.22], [-0.041, 7.797, 12.272], [-2.357, 11.77, 12.351], [2.24, 3.911, 12.242], [4.407, 7.868, 12.27], [-4.479, 5.234, 12.38], [-2.236, 9.084, 12.326], [0.002, 5.182, 12.341], [2.186, 9.189, 12.383], [-9.01, 5.211, 12.4], [4.469, 5.269, 12.401], [-2.314, 1.342, 12.368], [-2.335, 6.518, 12.391], [-0.074, 10.425, 12.51], [2.188, 6.507, 12.364], [-4.545, 2.611, 12.35], [-6.828, 6.526, 12.343], [6.61, 6.602, 12.378], [0.008, 2.645, 12.33], [0.437, 15.5, 15.012], [-2.624, 18.6, 15.006], [-3.021, 13.406, 15.021], [-5.606, 21.692, 14.739], [-7.964, 16.394, 14.951], [1.782, 19.691, 15.106], [-10.968, 14.678, 15.338], [-0.168, 17.928, 16.683], [-3.708, 20.609, 16.994], [-4.737, 16.119, 14.995], [4.188, 19.533, 16.942], [-7.796, 19.399, 15.208], [-8.36, 14.104, 16.848], [-0.554, 13.248, 16.858], [2.486, 17.396, 19.199], [-1.074, 20.195, 19.199], [-1.69, 15.716, 19.199], [-2.306, 11.238, 19.199], [-5.25, 18.516, 19.199], [-5.867, 14.037, 19.199], [-9.427, 16.836, 19.199], [0.889, 15.343, 20.812], [-2.672, 18.142, 20.812], [-3.288, 13.664, 20.812], [-6.232, 20.941, 20.812], [-6.848, 16.463, 20.812], [1.505, 19.822, 20.812], [-11.024, 14.783, 20.812], [-0.093, 17.769, 23.21], [-3.653, 20.568, 23.21], [-4.269, 16.09, 23.21], [4.084, 19.448, 23.21], [-7.829, 18.889, 23.21], [-8.445, 14.41, 23.21], [-0.709, 13.29, 23.21], [2.486, 17.396, 24.823], [-1.074, 20.195, 24.823], [-1.69, 15.716, 24.823], [-2.306, 11.238, 24.823], [-5.25, 18.516, 24.823], [-5.867, 14.037, 24.823], [-9.427, 16.836, 24.823]]}, "work_of_adhesion_is_capped": "The calculated work to part is larger than the metal's own work of cohesion, so the work of adhesion is the latter. The work to part is the interface's, and a margin of under about 0.1 J/m² doesn't settle which would break first.", "notes_on_the_results": {"warnings": ["The first layer's atoms have moved sideways against one another by 0.6 Å in rms, so that layer has turned or rearranged under the rest of the film, and the results are for that structure. In PET-MAD this placing takes 0.80 J/m² to part, against a median of 1.00 for all 16."]}, "run_times": ["search of a film's placings with PET-MAD (126 atoms): 118 s on 16 vCPUs (AMD EPYC).", "r²SCAN+rVV10 relaxation of a slab, 6 runs (42 to 126 atoms): 126 to 3,250 s each on 16 vCPUs (AMD EPYC, Intel Xeon)."]}